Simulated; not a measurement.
{"formula": "Mg(NO3)2", "space_group": "P-3m1", "property": "refractive index and optical absorption", "method": {"name": "r²SCAN+rVV10 by independent particles, moved to HSE06's gap, without excitons, local fields, phonons or spin–orbit coupling", "program": "dft", "known_error": "In our tests on 54 crystals with direct gaps over 1.2 eV, it missed the refractive index measured below the gap by 3% on average, while Abbe numbers were about a quarter too high, and absorption near the edge was often only half the measured."}, "notes": ["Local fields would lower the index and the absorption most for light polarised perpendicular to its layers. In our tests on four layered semiconductors, that index less the one within the layers was 0.2 to 0.6 too high, so a large birefringence may be half the real one, and a small one many times too small or of the wrong sign.", "The onsets share the error of HSE06's gap. In our tests on 150 semiconductors to which it gave 1 to 4 eV, HSE06 missed the measured gap by 0.3 eV on average, and was up to about 1 eV too narrow in ionic ones.", "The remaining notes are on the crystal's structure and ground state.", "The gap in r²SCAN+rVV10 is typically 20 to 30% too narrow, by our tests."], "caution": "The crystal's structure or ground state is in some doubt; see the notes after the results.", "values": {"refractive_index_at_long_wavelengths": 1.6, "electronic_permittivity": 2.56, "refractive_index_at_589_nm": 1.62, "refractive_index_at_589_nm_by_polarisation": {"across c": 1.74, "along c": 1.37}, "birefringence_at_long_wavelengths": 0.343, "birefringence_at_589_nm": 0.369, "abbe_number": 36, "onset_of_direct_absorption_at_1_per_μm_eV": 5.31, "onset_above_band_gap_eV": 1.41, "onset_of_direct_absorption_at_10_per_μm_eV": 6.23, "direct_absorption_at_589_nm_per_μm": 0, "efficiency_of_an_ideal_solar_cell_0.5_μm_thick_by_direct_absorption_percent": 0.0}, "structure": {"cell": {"a": 5.018, "c": 5.03}, "sites": [["Mg", "1a", 0, 0, 0], ["N", "2d", "1/3", "2/3", 0.2331], ["O", "6i", 0.1903, 0.8097, 0.2389]], "relaxed_in": "r²SCAN+rVV10", "starting_structure": "a calculated one from the Alexandria database"}, "ground_state": {"method": "r²SCAN+rVV10", "program": "dft", "energy_above_hull_meV_per_atom": 79, "magnetic_order": "none"}, "notes_on_the_results": {"notes": ["Every transition is moved up by 1.44 eV, which makes the least direct gap 3.89 eV, as in HSE06. That is also its band gap.", "The transition across r²SCAN+rVV10's least direct gap, at Γ, is forbidden or nearly so: its Kane energy 2|p|²/m is under 0.01 eV. The first transition at that point whose mean Kane energy is 1 eV or more lies 2.52 eV higher.", "Direct absorption that is under 1 per μm, but can still matter in a thick piece, begins at the least direct gap of 3.89 eV.", "Some polarisation reaches 1 per μm at 5.23 eV, and at 6.59 eV all of them do, a spread of 1.37 eV. By axis, it is first reached at 5.23 eV across c and 6.59 eV along c.", "Up to 11 eV, the mean ε₂, smoothed by 0.1 eV, has a peak of 5.8 at 7.2 eV.", "The remaining notes are on the crystal's structure and ground state.", "The crystal lies 79 meV per atom above another structure of this formula, one from the Materials Project in space group Pa-3."]}, "run_times": {"this_property": ["HSE06 single point with band energies (9 atoms, 5×5×5 k-mesh, bands at 1 k-point): 8 s on 16 vCPUs (AMD EPYC).", "r²SCAN+rVV10 single point with independent-particle optics (9 atoms, 180 k-points, 54 bands, k·p interpolation between the k-points): 17 s on 4 vCPUs (AMD EPYC).", "r²SCAN+rVV10 single point with independent-particle optics (9 atoms, 180 k-points, 1 k-point for the optics, 14 empty bands): 9 s on 4 vCPUs (AMD EPYC).", "Together these used 3.9 vCPU-minutes."]}}